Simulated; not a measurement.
{"formula": "BiTeSe", "space_group": "C2/m", "property": "relaxed structure and formation energy", "method": {"name": "r²SCAN+rVV10", "program": "dft", "known_error": "On compounds with a large volume per atom in our tests, it missed measured formation enthalpies by 0.06 eV per atom and volumes by 1.7% on average. Its competing phases and elements may have used one too. Put on one zero, their energies agreed within 0.13 meV per atom in nine of ten, but about one magnetic run in fifty ended in another state."}, "notes": ["A learned potential took the relaxation's first steps, and DFT finished it. No distortion of lower symmetry was looked for, except any that an order of spins or orbitals brings, so the crystal may be unstable against one.", "The values with spin–orbit coupling rest on a further run, with no atom moved. All the others leave it out. In our tests on four compounds of Pb, formation energies lay 0.12 eV per atom below measured enthalpies on average without the coupling, and 0.03 below with it.", "The hull is built from a list of measured and predicted phases of these elements, in the same method. Most of those were relaxed by a learned potential and then loosely by DFT, which in a few left the potential's cell as it was.", "Without spin–orbit coupling, which lowers free atoms of Tl, Pb, Bi and Po, the cohesive energy is too high.", "The formation energy is relative to rhombohedral Bi, trigonal Te and trigonal Se.", "Our list of phases has no other structure of this formula, so none was compared.", "Its two gaps alone don't show whether spin–orbit coupling has inverted the bands.", "Without spin–orbit coupling, the gap in r²SCAN+rVV10 of a compound of Pb, Bi or Po can be far wider than the real one, as it is in PbTe and Bi₂Te₃.", "With spin–orbit coupling a gap in r²SCAN+rVV10 is usually too narrow, unless the bands are inverted, so it needn't be nearer the real one than the gap without."], "caution": "Some of these results are doubtful; see the notes after them.", "values": {"formation_energy_eV_per_atom": -0.274, "energy_above_hull_meV_per_atom": 52, "cohesive_energy_eV_per_atom": 2.86, "band_gap_eV": 0.37, "gap_is_direct": false, "least_direct_gap_eV": 0.47, "density_g_per_cm3": 7.0, "volume_Å3_per_atom": 32.87, "magnetic_order": "none", "formation_energy_with_spin_orbit_eV_per_atom": -0.195, "band_gap_with_spin_orbit_eV": 0.22, "least_direct_gap_with_spin_orbit_eV": 0.26, "dimensions_of_bonding": 3, "is_polar": false, "nearest_neighbours_Å": {"Bi–Se": 2.7, "Te–Te": 2.83}, "neighbours": {"Bi": "4 Se (1 at 2.70, 2 at 2.96 and 1 at 3.42 Å) and 2 Te at 3.14 Å", "Te": "2 Te at 2.83 and 3.23 Å and 2 Bi at 3.14 Å", "Se": "4 Bi (1 at 2.70, 2 at 2.96 and 1 at 3.42 Å)"}, "lowest_mixture_of_other_formulas": [{"formula": "Bi2Se3", "space_group": "R-3m", "share_of_atoms": 0.417, "formation_energy_eV_per_atom": -0.439, "structure_is_from": "the Materials Project"}, {"formula": "Bi2Te2Se", "space_group": "R-3m", "share_of_atoms": 0.417, "formation_energy_eV_per_atom": -0.343, "structure_is_from": "the Materials Project"}, {"formula": "Te", "share_of_atoms": 0.167}], "energy_above_that_mixture_meV_per_atom": 52}, "structure": {"cell": {"a": 15.95, "b": 4.333, "c": 5.95, "beta": 106.44}, "sites": [["Bi", "4i", 0.1621, 0, 0.2492], ["Te", "4i", 0.4809, 0, 0.7525], ["Se", "4i", 0.2086, 0, 0.7227]], "relaxed_in": "r²SCAN+rVV10", "before_relaxation": {"source": "a calculated one from the Alexandria database", "space_group": "C2/m", "cell": {"a": 16.517, "b": 4.398, "c": 5.991, "beta": 104.24}, "sites": [["Bi", "4i", 0.1681, 0, 0.2477], ["Te", "4i", 0.4716, 0, 0.7582], ["Se", "4i", 0.2059, 0, 0.7213]]}}, "notes_on_the_results": {"notes": ["With a gap as narrow as this crystal's, r²SCAN+rVV10 can put the wrong valley lowest, as it does in Ge.", "In a separate calculation of its elastic constants at 0 K, a strain lowered the structure's energy, so it came out mechanically unstable. These values are for it undistorted.", "The strongest bonds, judged by their lengths, form a three-dimensional network, which would be layers without the Te–Te bonds of 3.23 Å or more.", "No moments survive from a start with parallel spins.", "The band gap is indirect, from a point near k = (0, 0.29, 0.5) to the zone-boundary point k = (0, 0, 0.5). The least direct gap lies at the zone-boundary point k = (1, 0, −0.5). Here k is in the reciprocal axes of the conventional cell."]}, "run_times": {"relaxation_and_ground_state": ["The learned potential PET-MAD, first guess at the structure, which DFT may not use (6 atoms): 11 s on 4 vCPUs (AMD EPYC).", "r²SCAN+rVV10 single point, 2 runs (6 atoms): 6 s (48 k-points, spin-polarised) and 7 s (72 k-points) on 4 vCPUs (AMD EPYC).", "r²SCAN+rVV10 relaxation, 2 runs (6 atoms): 11 s (120 k-points, 12 steps) and 12 s (200 k-points, 9 steps) on 16 vCPUs (AMD EPYC).", "r²SCAN+rVV10 single point with band energies (6 atoms, 120 k-points, bands at 184 k-points): 9 s on 16 vCPUs (AMD EPYC).", "r²SCAN+rVV10 single point with band energies, 4 runs (6 atoms, 120 k-points): from 8 s (bands at 30 k-points) to 13 s (bands at 71 k-points) on 4 vCPUs (AMD EPYC), summing to 40 s.", "r²SCAN+rVV10+SOC single point with band energies, 2 runs (6 atoms, 72 k-points): 8 s (bands at 10 k-points) and 10 s (with a search for the band edges over many further k-points) on 16 vCPUs (AMD EPYC).", "Together these used 18 vCPU-minutes."]}}